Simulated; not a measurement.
{"formula": "C8H11Cl2CuN2", "space_group": "P-1", "property": "refractive index and optical absorption", "method": {"name": "r²SCAN+rVV10 by independent particles, moved to HSE06's gap, without excitons, local fields, phonons or spin–orbit coupling", "program": "dft", "known_error": "In our tests on three crystals of molecules or rare-gas atoms the refractive index was 6 to 9% too high, partly because their relaxed cells are denser than the measured ones."}, "notes": ["Local fields, which are strong in a molecule or a molecular ion, would lower the index most along its bonds, and can halve the birefringence.", "The onsets rest on HSE06's gap, which is too narrow in such crystals, and leave out excitons, which lower a real edge and so take back much of that error, or reverse it. In our two tests, that gap lay 0.3 and 0.4 eV above the measured edge of absorption.", "Coordinates of k are in the reciprocal axes of the conventional cell.", "The remaining notes are on the crystal's structure and ground state.", "r²SCAN binds monovalent Cu in halides too weakly against divalent Cu and the metal, by 0.3 to 0.5 eV for each Cu atom in our tests against measurement. So it makes the real CuCl, CuBr and CuI unstable, and halides with less Cu too stable.", "r²SCAN+rVV10 puts Cu's and Ag's filled d levels too high, so such a compound's gap is typically 0.6 to 1.1 eV too narrow, and can close."], "values": {"refractive_index_at_long_wavelengths": 1.8, "electronic_permittivity": 3.23, "refractive_index_at_589_nm": 1.84, "refractive_index_at_589_nm_by_polarisation": {"at 44° from a": 1.64, "at 10° from b": 1.91, "at 49° from c": 1.96}, "birefringence_at_long_wavelengths": 0.286, "birefringence_at_589_nm": 0.319, "abbe_number": 23, "onset_of_direct_absorption_at_1_per_μm_eV": 3.51, "onset_above_band_gap_eV": 0.06, "onset_of_direct_absorption_at_10_per_μm_eV": 4.32, "direct_absorption_at_589_nm_per_μm": 0, "efficiency_of_an_ideal_solar_cell_0.5_μm_thick_by_direct_absorption_percent": 0.8}, "structure": {"cell": {"a": 6.634, "b": 8.425, "c": 9.322, "alpha": 78.57, "beta": 75, "gamma": 72.96}, "sites": [["N", "2i", 0.021, 0.205, 0.2477], ["N", "2i", 0.237, 0.0376, 0.0629], ["H", "2i", 0.0153, 0.8216, 0.2044], ["H", "2i", 0.0054, 0.4592, 0.1892], ["H", "2i", 0.1156, 0.5531, 0.3792], ["H", "2i", 0.1743, 0.6496, 0.5908], ["H", "2i", 0.2049, 0.3324, 0.0674], ["H", "2i", 0.2702, 0.1381, 0.5674], ["H", "2i", 0.2869, 0.1327, 0.9907], ["H", "2i", 0.2705, 0.9267, 0.0226], ["H", "2i", 0.3397, 0.4174, 0.4662], ["H", "2i", 0.3697, 0.8644, 0.4564], ["H", "2i", 0.4063, 0.2106, 0.2907], ["Cu", "2i", 0.4762, 0.4915, 0.1888], ["C", "2i", 0.0289, 0.065, 0.7443], ["C", "2i", 0.0798, 0.0605, 0.1852], ["C", "2i", 0.1305, 0.3416, 0.185], ["C", "2i", 0.1394, 0.7704, 0.628], ["C", "2i", 0.1887, 0.0402, 0.6182], ["C", "2i", 0.2465, 0.8894, 0.557], ["C", "2i", 0.2561, 0.4465, 0.3744], ["C", "2i", 0.2899, 0.3314, 0.2777], ["Cl", "2i", 0.2771, 0.6668, 0.9858], ["Cl", "2i", 0.3755, 0.3188, 0.7681]], "relaxed_in": "r²SCAN+rVV10", "starting_structure": "a measured one from the Crystallography Open Database"}, "ground_state": {"method": "r²SCAN+rVV10", "program": "dft", "energy_above_hull_meV_per_atom": 203, "magnetic_order": "none"}, "notes_on_the_results": {"notes": ["Every transition is moved up by 1.29 eV, which makes the least direct gap 3.49 eV, as in HSE06. The band gap in HSE06 is 3.45 eV, and without phonons nothing is absorbed between the two.", "The transition across r²SCAN+rVV10's least direct gap, at the zone-boundary point k = (0.5, 0.5, 0), is forbidden or nearly so: its Kane energy 2|p|²/m is under 0.01 eV. The first transition at that point whose mean Kane energy is 1 eV or more lies 2.28 eV higher.", "Some polarisation reaches 1 per μm at 3.49 eV, and at 3.87 eV all of them do, a spread of 0.38 eV. The first polarisation lies at 52° from b and the last at 18° from a, 75° apart. In between, the strongest absorption falls back to 0.05 per μm, at 3.75 eV.", "Up to 10 eV, the mean ε₂, smoothed by 0.1 eV, has peaks of 1.8 at 5.2 eV, 3.3 at 6.0 eV and 2.8 at 7.6 eV.", "The remaining notes are on the crystal's structure and ground state.", "Its volume ends 5% smaller than in the measured structure from which it began. The calculation leaves out thermal and zero-point expansion."]}, "run_times": {"this_property": ["HSE06 single point with band energies (48 atoms, 24 k-points, bands at 4 k-points): 29 s on 32 vCPUs (AMD EPYC).", "r²SCAN+rVV10 single point with independent-particle optics (48 atoms, 45 k-points, 202 bands, k·p interpolation between the k-points): 42 s on 16 vCPUs (AMD EPYC).", "r²SCAN+rVV10 single point with independent-particle optics (48 atoms, 45 k-points, 1 k-point for the optics, 63 empty bands): 34 s on 16 vCPUs (AMD EPYC).", "Together these used 36 vCPU-minutes."]}}